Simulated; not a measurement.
{"fragment": "Al(CH3CH(CH2)CH3)Cp", "formula": "AlC9H14", "abbreviations": {"CH3CH(CH2)CH3": "isobutyl, C4H9", "Cp": "cyclopentadienyl, C5H5"}, "face": "D0₂₃-ZrAl₃(110)", "about": "Part of a network of reactions for the thermal atomic layer deposition of ZrAl3 on itself. The slab was cut from the crystal at rev-vdW-DF2's lattice (a = 4.007, c = 17.296 Å), and is 8.6 Å thick, with its lowest 57% of atoms held and Al outermost. In rev-vdW-DF2 it had the lowest surface energy of 26 endings of 5 low-index faces that aren't polar, each in its smallest cell, at chemical potentials midway between those of the film's equilibria with its two neighbouring solids. In rev-vdW-DF2's tests of this slab with Cl, CO and an adatom, a finer k-mesh than the energies' moved an energy of adsorption by up to 0.03 eV (1.9%), a wider cell (where the site was the same) by 0.01 eV (0.7%), and more held layers by 0.05 eV (3.6%), where the percentages are of those energies' mean size. The film is taken to be this form of the crystal, though it may grow in another, or be amorphous.", "method": "Plane-wave PAW DFT. rev-vdW-DF2 made the structures and vibrations, from starts that learned potentials proposed, and r²SCAN+rVV10, optB88-vdW and RPBE are single points on those structures. optB88-vdW is close kin to rev-vdW-DF2, so their agreement shows little, and RPBE has no dispersion, so it binds large fragments too weakly. A star marks what is adsorbed. Each fragment is alone in its cell on a clean face, where a film that grows is crowded and rough. Energies are electronic, with no zero-point energy unless they say so. The slab is Al110Zr30, with its lowest 80 atoms held, in a cell of 2.45 nm² by 27.5 Å, with a dipole correction. Its k-mesh is 2×2 shifted for structures and 2×2 shifted for energies, which are extrapolated from a Gaussian smearing of 0.2 eV. Each energy had a search for lower electronic states. rev-vdW-DF2's also tested for a magnet, and the other methods have spin only where it found one. Free molecules and solids were relaxed in rev-vdW-DF2 too, in cells and meshes of their own, and each method has one cutoff for them and the slab. Atoms count as bonded within 1.22 times the sum of their covalent radii plus 0.1 Å, and hollows of different stacking aren't told apart. Wavenumbers are with the slab held still, so by the reduced mass the stretch of a bond to one of its atoms is too low, by up to about half where that atom is much the lighter.", "search": "The learned potential PET-MAD relaxed 112 starts, which were made by docking it at random sites. It then tried 96 changes to the lowest. Another learned potential relaxed 144 more starts. DFT relaxed 4 of the proposed structures.", "known_errors": ["Against 9 binding energies of H, O and small molecules on Ru, Rh and Ir, derived from measurements, the mean absolute error was 0.33 eV (29% of the mean size) in rev-vdW-DF2, 0.49 (43%) in r²SCAN+rVV10, 0.33 (29%) in optB88-vdW and 0.29 (25%) in RPBE. In rev-vdW-DF2, all of them were too strong. RPBE's error is mostly that of NH₃ and two alkanes, which it binds too weakly or not at all. In rev-vdW-DF2, 7 differences between them of over 0.2 eV (0.61 on average) were 25% off, and 100% had the right sign. So rev-vdW-DF2 missed our pass mark (0.2 eV and 25%, with differences under 50% off and 85% right in sign). Trends between faces are barely tested. No measured case had a halogen, a precursor or a large ligand, or was on Mo or a compound.", "In all 26 whole reactions that were checked against tabulated enthalpies (of metal halides, carbonyls and RuO₄), all four methods put the way from the gaseous precursor to the film too far uphill, by a mean 1.6 to 1.9 eV a molecule (47% to 57% of the mean size). Their spread doesn't show this error, and how it's shared among the steps is unknown.", "A random 75 early fragments were searched again, about three times as hard and from another seed. In rev-vdW-DF2 that found a state over 0.1 eV lower (3% of a mean formation energy) in 6 of them, by at most 0.8 eV. The larger ones among them had had about 50 to 65 starts on PET-MAD, where later ones have 112."], "first_starts_that_became_something_else_on_PET-MAD": {"Al(Cp)* + CH3CH(CH2)CH3*": 4, "Al(CH3CH(CH2)CH3)* + (Cp)*": 1}, "formation_energy_eV": {"reaction": "Al(solid) + 9 CH4(g) → Al(CH3CH(CH2)CH3)(Cp)* + 11 H2(g)", "rev-vdW-DF2": 7.05, "r²SCAN+rVV10": 8.1, "optB88-vdW": 6.88, "RPBE": 9.53, "range": "2.65 eV, 34% of their mean size (1.22 eV without RPBE)", "signs": "agree"}, "in_rev-vdW-DF2": {"bonded": "Al to 2 Al and 1 Zr; C to 1 Al", "bonds_to_the_slab_Å": {"Al1–Al(s)": [2.84, 2.87], "Al1–Zr(s)": [2.87], "C23–Al(s)": [2.31]}, "own_bonds_Å": {"Al1–C2": 2.03, "C2–C5": 1.54, "C5–C7": 1.53, "C5–C11": 1.53, "Al1–C17": 2.26, "C15–C17": 1.42, "C17–C19": 1.45, "C19–C21": 1.39, "C15–C23": 1.42, "C21–C23": 1.43}, "bader_charge_e": -0.48, "bader_charges_e": {"Al1": 1.05, "C2": -0.67, "C5": 0.07, "C7": 0.02, "C11": 0.02, "C15": -0.08, "C17": -0.36, "C19": -0.14, "C21": -0.07, "C23": -0.34}, "work_function_eV": {"clean": 4.21, "with_it": 3.99}, "d_band_centre_of_the_bonded_atoms_when_clean_eV": 1.24, "largest_move_of_a_slab_atom_Å": 0.11, "wavenumbers_cm-1": "32 45 53 65 79 83 109 130 134 141 196 207 217 243 272 284 334 373 412 571 585 590 641 720 747 761 796 821 824 851 866 889 927 938 976 985 1006 1039 1047 1052 1105 1145 1154 1182 1238 1277 1311 1341 1343 1346 1361 1382 1406 1424 1433 1434 1445 1446 2763 2868 2906 2910 2914 2962 2984 2985 2993 3081 3110 3120 3125 3138", "poses_and_their_eV_above_it_on_the_structures_mesh": [["Al to 2 Al and 1 Zr; C to 1 Al", 0.0], ["Al to 2 Al and 1 Zr; C to 1 Al", 0.05]], "structure_Å": "Al1 0.00 0.00 1.38; C2 -0.50 1.59 2.53; H3 -1.43 2.02 2.13; H4 -0.78 1.19 3.53; C5 0.53 2.72 2.75; H6 0.84 3.13 1.76; C7 1.81 2.23 3.43; H8 1.59 1.81 4.42; H9 2.31 1.44 2.83; H10 2.53 3.05 3.56; C11 -0.08 3.90 3.51; H12 -0.96 4.30 2.97; H13 -0.42 3.58 4.51; H14 0.64 4.72 3.64; C15 1.31 -2.43 2.64; H16 2.39 -2.51 2.52; C17 0.62 -1.29 3.13; H18 1.10 -0.46 3.65; C19 -0.78 -1.63 3.20; H20 -1.58 -1.00 3.59; C21 -0.94 -2.93 2.72; H22 -1.88 -3.48 2.64; C23 0.35 -3.43 2.35; H24 0.58 -4.49 2.16; Zr(s) 0.36 -0.51 -1.41; Al(s) -1.97 -1.54 0.04; Al(s) 0.33 2.23 -0.40; Al(s) 0.49 -3.05 0.08"}, "doubts": ["Some of these results are doubtful; see the notes after them."], "notes_on_the_results": {"doubts": ["In DFT 1 of its 4 starts didn't stay whole, and the lowest of those became Al(CH3CH(CH2)CH3)* + (Cp)*, so this minimum may be a high and short-lived one, whose energy is no guide to how strongly the face binds it."]}, "run_times": ["a search for a fragment's poses with the learned potential PET-MAD (164 atoms): 1,452 s on 16 vCPUs (AMD EPYC).", "relaxations with a learned potential, and not DFT (164 atoms): 39 s on one shared H100.", "rev-vdW-DF2 relaxation of a slab, 5 runs (140 to 164 atoms): 65 to 4,075 s each on 16 vCPUs (AMD EPYC, Intel Xeon).", "rev-vdW-DF2 single point on a slab, with a search for lower electronic states, 3 runs (140 to 164 atoms): 54 to 460 s each on 16 vCPUs (AMD EPYC).", "r²SCAN+rVV10 single point on a slab, with a search for lower electronic states, 2 runs (140 to 164 atoms): 167 to 318 s each on 16 vCPUs (AMD EPYC, Intel Xeon).", "optB88-vdW single point on a slab, with a search for lower electronic states, 2 runs (140 to 164 atoms): 67 to 87 s each on 16 vCPUs (AMD EPYC, Intel Xeon).", "RPBE single point on a slab, with a search for lower electronic states, 2 runs (140 to 164 atoms): 33 to 75 s each on 16 vCPUs (AMD EPYC).", "rev-vdW-DF2 force constants of an adsorbate by finite differences in the DFT code, 4 runs (164 atoms): 1,129 to 2,182 s each on 16 vCPUs (AMD EPYC, Intel Xeon)."]}